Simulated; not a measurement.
{"formula": "TiGeO4", "space_group": "Cmmm", "property": "point defect", "of": {"defect": "interstitial Ti"}, "method": {"name": "HSE06 supercell at one k-point, with the atoms held where r²SCAN left them after a search in PBEsol, and corrected for its size", "program": "VASP 6.6.1, with our DFT code for the band gap and the permittivities, and pydefect 0.10.1 for the correction", "known_error": "This sort of defect wasn't checked systematically, but donors' levels deeper than 0.1 eV were 0.3 eV from measured ones on average, and anion vacancies' 0.5 eV."}, "notes": ["Charges from +4 to +2 were calculated, in a supercell of 78 atoms whose images lie 9.5 Å apart. There, at one mean-value k-point, away from Γ, VASP relaxed nine defect structures with PBEsol, and then, with r²SCAN, the best at each charge that the defect held. A relaxation stops, often at its first step in the second functional, once it is predicted to gain under 4 meV more in the first or 8 meV in the second, and that gain is counted. One that runs out of steps may have up to 50 meV left. The size correction (after Kumagai and Oba) uses a static permittivity of 23 to 109 by axis.", "Where Ti has a partly filled d or f shell, its levels are less sure, since its structures and spins come from semilocal functionals, and a hybrid too can misplace such a shell.", "Each charge's spin was chosen at a k-point that splits degenerate levels, and in PBEsol unless another came close there, so a higher one may be the true one. Only its likeliest places were calculated, so a lower one may have been missed. Only the nearest neighbours are listed, so longer bonds may be left out.", "In such a compound of Ti, HSE06's gap may be too wide as well as too narrow, and the levels' depths err with it.", "The remaining notes are on the crystal's structure and ground state.", "The gap in r²SCAN is typically 20 to 30% too narrow, by our tests."], "caution": "Some of these results are doubtful; see the notes after them.", "structure": {"cell": {"a": 6.384, "b": 6.42, "c": 2.894}, "sites": [["Ti", "2a", 0, 0, 0], ["Ge", "2c", 0.5, 0, 0.5], ["O", "4h", 0.2002, 0, 0.5], ["O", "4i", 0, 0.3098, 0]], "relaxed_in": "r²SCAN", "starting_structure": "a calculated one, made by putting other elements into a structure from the Materials Project or the Crystallography Open Database and relaxing it with the learned potential PET-OMat"}, "values": {"host_band_gap_eV": 2.9, "stable_charges": null, "transition_levels": [{"charges": "+4/+3", "above_valence_band_eV": 2.79, "below_conduction_band_eV": 0.1}, {"charges": "+3/+2", "above_valence_band_eV": null, "below_conduction_band_eV": null}, {"charges": "+2/+1", "above_valence_band_eV": null, "below_conduction_band_eV": null}, {"charges": "+1/0", "above_valence_band_eV": null, "below_conduction_band_eV": null}]}, "ground_state": {"method": "r²SCAN", "program": "our DFT code", "energy_above_hull_meV_per_atom": 15, "magnetic_order": "none"}, "notes_on_the_results": {"notes": ["VASP then ran HSE06 on three of the defect's structures and on the perfect cell, with the atoms held. Those are the states that were stable in r²SCAN or might become so, with any other spin that lay lowest in PBEsol but that neither of the two could hold, and the hybrid hasn't tested any other charge. The valence-band top is the perfect cell's highest level, moved by r²SCAN's step from its k-point to the true top, and the gap of 2.9 eV is HSE06's by our DFT code.", "As the Fermi level rises through the gap, the defect's charge seems to go from +4 to +3, then +2, then +1, then 0. (+4/+3) lies 2.79 eV above the valence-band top and 0.10 eV below the conduction-band bottom. (+3/+2) isn't settled: at a charge of +2, a further electron may well be held like the one before it, but this method can't show by how much. (+2/+1) isn't settled: at a charge of +2, a further electron may well be held like the one before it, but this method can't show by how much. (+1/0) isn't settled: at a charge of +1, a further electron may well be held like the one before it, but this method can't show by how much. It isn't known whether the defect can turn negative.", "Counting from the valence-band top, the study from r²SCAN's energies, in the same gap, has (+4/+3) at 2.66 eV; (+3/+2) not settled; (+2/+1) not settled; (+1/0) not settled. That study's energy at a charge of +3 isn't plain r²SCAN's, whose self-interaction tends to spread a carrier. The trapped electron's energy is taken from its orbital, as calculated in the same structure without that carrier. Not all of that study's levels are settled.", "At a charge of +4, it has 4 O at 1.80 to 1.95 Å, and one Ti atom has moved 1.8 Å away from it. At a charge of +3, with one unpaired electron and 72% of the atoms' spin on two Ti, it has 4 O at 1.81 to 1.95 Å, and one Ti atom has moved 1.8 Å away from it.", "At a charge of +2, HSE06 leaves a force of 0.9 eV/Å, net of any in the perfect cell, on an atom of a localised state that misses being stable by 0.23 eV, so that state might gain up to some tenths of an eV by relaxing.", "These further numbers aren't settled. By HSE06's own states, at +4, +3 and +2, (+3/+2) lies 0.19 eV inside the conduction band."]}, "run_times": {"this_property": ["Our DFT code, r²SCAN single point (6 atoms, 144 k-points): 5 s on 4 vCPUs (Intel Xeon 6975P-C).", "Our DFT code, HSE06 single point with band energies (6 atoms, 200 k-points, bands at 1 k-point): 20 s on 16 vCPUs (Intel Xeon).", "Our DFT code, r²SCAN single point with band energies (6 atoms, 432 k-points, bands at 4 k-points): 5 s on 4 vCPUs (AMD EPYC 9R45).", "Our DFT code, r²SCAN DFPT Γ-point phonons, permittivity and Born charges with their ground state (6 atoms, 252 k-points, further k-points of its own for the field's response): 43 s on 4 vCPUs (Intel Xeon 6975P-C).", "Our DFT code, r²SCAN DFPT Γ-point phonons with their ground state (6 atoms, 1,000 k-points): 91 s on 4 vCPUs (Intel Xeon Platinum 8488C).", "pydefect, finite-size charge corrections, 22 runs: 2 to 4 s each on 4 vCPUs, summing to 67 s.", "Its runs, timed or not, include those on the perfect crystal, and the semilocal search for the defect's structures."]}}